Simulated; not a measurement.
{"formula": "BaCaHfZrO6", "space_group": "F-43m", "property": "relaxed structure and formation energy", "method": {"name": "r²SCAN", "program": "dft", "known_error": "On oxides and halides in our tests, it missed measured formation enthalpies by 0.07 eV per atom and volumes by 1% on average. Its competing phases and elements may have used any of our builds. Put on one zero, their energies agreed within 0.13 meV per atom in nine of ten, but about one magnetic run in fifty ended in another state."}, "notes": ["A learned potential took the relaxation's first steps, and DFT finished it. No distortion of lower symmetry was looked for, except any that an order of spins or orbitals brings, so the crystal may be unstable against one.", "The values with spin–orbit coupling rest on a further run, with no atom moved. All the others leave it out.", "The hull is built from a list of measured and predicted phases of these elements, in the same method. Most of those were relaxed by a learned potential and then loosely by DFT, which in a few left the potential's cell as it was.", "In our tests the cohesive energies of 22 transition metals missed by 0.4 eV per atom on average, and a compound carries its elements' errors in proportion.", "Our list of phases has no other structure of this formula, so none was compared.", "The relaxed crystal is itself among the listed phases, one from the Materials Project.", "The gap in r²SCAN is typically 20 to 30% too narrow, by our tests."], "values": {"formation_energy_eV_per_atom": -3.523, "energy_above_hull_meV_per_atom": 102, "cohesive_energy_eV_per_atom": 6.84, "band_gap_eV": 4.01, "gap_is_direct": true, "least_direct_gap_eV": 4.01, "density_g_per_cm3": 6.33, "volume_Å3_per_atom": 14.26, "magnetic_order": "none", "formation_energy_with_spin_orbit_eV_per_atom": -3.522, "band_gap_with_spin_orbit_eV": 3.95, "least_direct_gap_with_spin_orbit_eV": 3.95, "dimensions_of_bonding": 3, "is_polar": false, "nearest_neighbours_Å": {"Hf–O": 2.07, "Zr–O": 2.08, "Ba–O": 2.93, "Ca–O": 2.93}, "neighbours": {"Ba": "12 O at 2.93 Å [BaO₁₂ cuboctahedron]", "Ca": "12 O at 2.93 Å [CaO₁₂ cuboctahedron]", "Hf": "6 O at 2.07 Å [HfO₆ octahedron]", "Zr": "6 O at 2.08 Å [ZrO₆ octahedron]", "O": "1 Hf at 2.07 Å, 1 Zr at 2.08 Å (Hf–O–Zr 180°), 2 Ba at 2.93 Å and 2 Ca at 2.93 Å"}, "shortest_distances_of_other_pairs_Å": {"Ba–Hf": 3.59, "Ba–Zr": 3.59, "Ca–Hf": 3.59, "Ca–Zr": 3.59}, "lowest_mixture_of_other_formulas": [{"formula": "BaZrO3", "space_group": "Pm-3m", "share_of_atoms": 0.5, "formation_energy_eV_per_atom": -3.596, "structure_is_from": "the Materials Project"}, {"formula": "CaHfO3", "space_group": "Pnma", "share_of_atoms": 0.5, "formation_energy_eV_per_atom": -3.654, "structure_is_from": "the Materials Project"}], "energy_above_that_mixture_meV_per_atom": 102}, "structure": {"cell": {"a": 8.292}, "sites": [["Ba", "4a", 0, 0, 0], ["Ca", "4b", 0.5, 0.5, 0.5], ["Hf", "4c", 0.25, 0.25, 0.25], ["Zr", "4d", 0.75, 0.75, 0.75], ["O", "24g", 0.0009, 0.25, 0.25]], "relaxed_in": "r²SCAN", "before_relaxation": {"source": "a calculated one from the Materials Project", "space_group": "F-43m", "cell": {"a": 8.368}, "sites": [["Ba", "4a", 0, 0, 0], ["Ca", "4b", 0.5, 0.5, 0.5], ["Hf", "4c", 0.25, 0.25, 0.25], ["Zr", "4d", 0.75, 0.75, 0.75], ["O", "24g", 0.0018, 0.25, 0.25]]}}, "notes_on_the_results": {"notes": ["Through its 12 O, Ba shares faces with 6 Ca, 4 Hf and 4 Zr, and corners with 12 Ba. Through its 12 O, Ca shares faces with 6 Ba, 4 Hf and 4 Zr, and corners with 12 Ca. Through its 6 O, Hf shares faces with 4 Ba and 4 Ca, and corners with 6 Zr. Through its 6 O, Zr shares faces with 4 Ba and 4 Ca, and corners with 6 Hf.", "The formation energy is relative to bcc Ba, fcc Ca, hcp Hf, ω-Zr (lower in r²SCAN than its usual form) and O₂ molecules.", "No moments survive from a start with parallel spins.", "The band gap is direct, at Γ."]}, "run_times": {"relaxation_and_ground_state": ["The learned potential PET-MAD, first guess at the structure, which DFT may not use (10 atoms): 12 s on 4 vCPUs (AMD EPYC).", "r²SCAN single point, 3 runs (10 atoms): from 6 s (4×4×4 k-mesh) to 11 s (7×7×7 k-mesh) on 4 vCPUs (AMD EPYC), summing to 28 s.", "r²SCAN relaxation (10 atoms, 4×4×4 k-mesh, 5 steps): 11 s on 4 vCPUs (AMD EPYC).", "r²SCAN single point with band energies, 2 runs (10 atoms, 4×4×4 k-mesh): 6 s (bands at 2 k-points) and 12 s (bands at 32 k-points) on 4 vCPUs (AMD EPYC).", "r²SCAN+SOC single point with band energies (10 atoms, 4×4×4 k-mesh, bands at 6 k-points): 12 s on 4 vCPUs (AMD EPYC).", "Together these used 5.4 vCPU-minutes."]}}